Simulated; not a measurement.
{"formula": "Mg5CdO6", "space_group": "C2/m", "property": "dielectric response", "method": {"name": "r²SCAN perturbation theory, at 0 K", "program": "dft", "known_error": "In our tests against measurements, in r²SCAN, electronic permittivities of main-group and closed-shell compounds were typically 4% too high (65 crystals), and static ones under 20 were 4% off (85, mostly measured at room temperature)."}, "notes": ["The indices and the reflectance, at normal incidence, hold well below the gap and above the vibrations, and the polarisability is by Clausius and Mossotti's relation. A single permittivity is a mean over directions, and the single index and the reflectance follow from the mean electronic permittivity. The principal indices are listed lowest first, and the birefringence is their spread.", "Tensors have x along a and y in the plane of a and b, and a Born tensor is that of the atom at its site's listed position, with a row for each direction of the field. An element's sites are numbered in the structure's order.", "The listed frequencies are harmonic, at Γ and transverse, with each degenerate set given once. Stability away from Γ wasn't calculated.", "The remaining notes are on the crystal's structure and ground state.", "The gap in r²SCAN is typically 20 to 30% too narrow, by our tests."], "values": {"static_permittivity": 12.6, "electronic_permittivity": 3.35, "ionic_permittivity": 9.28, "refractive_index": 1.83, "principal_refractive_indices": [1.829, 1.832, 1.834], "birefringence": 0.005, "reflectance_below_the_gap": 0.086, "electronic_polarisability_Å3_per_formula_unit": 12.6, "static_permittivity_tensor": [[12.8, 0, -0.1], [0, 12.3, 0], [-0.1, 0, 12.9]], "electronic_permittivity_tensor": [[3.36, 0, 0], [0, 3.36, 0], [0, 0, 3.34]], "born_charges_e": [{"site": "Mg1", "mean": 2.06, "tensor": [[2.09, 0, 0.02], [0, 1.94, 0], [0.01, 0, 2.15]]}, {"site": "Mg2", "mean": 2.07, "tensor": [[1.98, 0, 0], [0, 2.06, 0], [0, 0, 2.16]]}, {"site": "Mg3", "mean": 2.01, "tensor": [[2.07, 0, 0], [0, 2.06, 0], [0, 0, 1.88]]}, {"site": "Cd", "mean": 2.19, "tensor": [[2.2, 0, -0.01], [0, 2.24, 0], [0, 0, 2.13]]}, {"site": "O1", "mean": -2.07, "tensor": [[-2.15, 0, 0.11], [0, -1.98, 0], [0.11, 0, -2.07]]}, {"site": "O2", "mean": -2.07, "tensor": [[-2.03, 0.1, -0.06], [0.06, -2.12, 0.09], [-0.06, 0.1, -2.06]]}], "infrared_active_frequencies_cm-1": [165, 183, 186, 238, 275, 298, 306, 317, 330, 359, 365, 377, 400, 486, 487, 492, 529, 539], "permittivity_that_each_adds": [0.48, 0.25, 0.12, 0.45, 0.21, 1.03, 1.53, 2.03, 0.62, 0.02, 0.63, 0.92, 0.21, 0.27, 0.03, 0.1, 0.24, 0.14], "other_optical_frequencies_cm-1": [257, 278, 305, 311, 336, 337, 382, 400, 412, 423, 451, 479, 479, 501, 589], "highest_polar_longitudinal_frequency_cm-1": 684}, "structure": {"cell": {"a": 5.284, "b": 9.145, "c": 5.275, "beta": 109.63}, "sites": [["Mg", "2a", 0, 0, 0], ["Mg", "4g", 0, 0.3331, 0], ["Mg", "4h", 0, 0.1675, 0.5], ["Cd", "2d", 0, 0.5, 0.5], ["O", "4i", 0.2371, 0, 0.7657], ["O", "8j", 0.2373, 0.1761, 0.2434]], "relaxed_in": "r²SCAN", "starting_structure": "a calculated one from the Alexandria database"}, "ground_state": {"method": "r²SCAN", "program": "dft", "energy_above_hull_meV_per_atom": 55, "magnetic_order": "none"}, "notes_on_the_results": {"notes": ["Of the 9.28 that the ions add to the mean permittivity, 2.03 comes from the vibration at 317 cm⁻¹ (kinetic energy 57% Mg and 41% O), 1.53 from that at 306 cm⁻¹ (67% Mg and 33% O) and 1.03 from that at 298 cm⁻¹ (66% O and 34% Mg). The lowest vibration that adds 0.1 or more is at 165 cm⁻¹ (57% Cd, 22% Mg and 21% O), and adds 0.48. The polar vibrations' mean frequency, weighted by what each adds and taken over inverse squares, is 292 cm⁻¹.", "The lowest optical vibration's kinetic energy is 57% Cd, 22% Mg and 21% O, and the highest one's 99% O.", "The structure's symmetry forbids piezoelectricity."]}, "run_times": {"this_property": ["r²SCAN DFPT Γ-point phonons, permittivity and Born charges with their ground state (12 atoms, 100 k-points, further k-points of its own for the field's response): 24 s on 16 vCPUs (AMD EPYC)."]}}